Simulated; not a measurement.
{"formula": "FeSn(BO3)2", "space_group": "P-1", "property": "Mössbauer parameters", "of": {"nucleus": "119Sn"}, "method": {"name": "r²SCAN", "program": "dft", "known_error": "In our tests its isomer shifts missed 27 measured ones by 0.12 mm/s on average, and its splittings were typically a quarter off, and too large for tin(II)."}, "notes": ["The parameters are for atoms at rest. Velocities are for the γ ray of 23.87 keV. They are calculated without the U, on the structure and in the magnetic order that r²SCAN+U gave. The splitting has the sign of eQVzz, for the excited level's tabulated quadrupole moment Q of −132 mb (Stone, IAEA, INDC(NDS)-0833, 2021).", "The hyperfine field rests on the calculated magnetic order, leaves out its orbital and dipolar parts, and isn't given as a value. At Sb in Pd₂MnSb it was 15% too large (Phys. Rev. C 13, OSTI 7362589).", "The isomer shift is against CaSnO₃ or SnO₂, from the density at the nucleus by a straight line that is fitted to the measured shifts of 27 sites. How well it ranks similar crystals hasn't been tested.", "Spin–orbit coupling is left out, which can move the gradients at and beside Sn. In our tests it moved some heavy elements' by next to nothing, and Bi's in Bi₂Se₃ by over half.", "The gradients are those of the magnetic state, whose order, uneven filling of the orbitals or slight distortion can give a site a gradient or an asymmetry that the structure's symmetry forbids.", "The remaining notes are on the crystal's structure and ground state.", "The crystal's structure is within 0.1 Å of space group R-3.", "In our tests on oxides, the gap in r²SCAN with a U missed measured ones by 0.5 eV on average, and was about as often too wide as too narrow.", "r²SCAN+U can choose the wrong magnetic order, or give one to a crystal that really has none.", "With a U, an order of the d orbitals can distort a crystal far more than it really does."], "caution": "The crystal's structure or ground state is in some doubt; see the notes after the results.", "values": {"sites": {"Sn": {"isomer_shift_mm_per_s": 0.06, "quadrupole_splitting_mm_per_s": 0.21, "Vzz_1e21_V_per_m2": -2.54, "asymmetry": 0.29, "Vzz_axis": "at 38° to its shortest bond (to O)", "contact_hyperfine_field_T": null}}}, "structure": {"cell": {"a": 4.731, "b": 4.749, "c": 5.739, "alpha": 90.47, "beta": 113.99, "gamma": 119.7}, "sites": [["Fe", "1a", 0, 0, 0], ["Sn", "1g", 0, 0.5, 0.5], ["B", "2i", 0.4921, 0.2462, 0.7396], ["O", "2i", 0.2072, 0.9544, 0.742], ["O", "2i", 0.2133, 0.7464, 0.2599], ["O", "2i", 0.4835, 0.5314, 0.7401]], "relaxed_in": "r²SCAN+U (U = 2.5 eV on Fe)", "starting_structure": "a calculated one, made by putting other elements into a structure from the Materials Project or the Crystallography Open Database and relaxing it with the learned potential PET-OMat"}, "ground_state": {"method": "r²SCAN+U", "program": "dft", "energy_above_hull_meV_per_atom": 0, "magnetic_order": "antiferromagnetic"}, "notes_on_the_results": {"notes": ["At Sn the calculation gives a contact hyperfine field of size 1.7 T.", "By Löwdin's projections, Sn's valence shell holds 0.80 s and 1.38 p electrons, of which the p orbital along the axis of Vzz holds 0.48 electrons, and the two across it 0.45 each on average. These counts move charge from anions to cations, so they compare only between sites with like neighbours, and to about 0.03 electron. In our tests an imbalance of under 0.2 electron followed the gradient poorly. In a few test crystals an s electron was worth about +3.6 mm/s of shift, and a p electron −0.4.", "The remaining notes are on the crystal's structure and ground state.", "The crystal's relaxation began in space group R-3 with 10 atoms in the primitive cell, and didn't keep that symmetry.", "The electrons with a U may settle in several states, and this is the lowest that a search found in this cell."]}, "run_times": {"this_property": ["r²SCAN single point, 3 runs (20 atoms, spin-polarised): from 14 s (48 k-points) to 37 s (200 k-points) on 16 vCPUs (AMD EPYC), summing to 81 s.", "r²SCAN single point with electric field gradients (20 atoms, 200 k-points, spin-polarised): 29 s on 16 vCPUs (AMD EPYC).", "Together these used 29 vCPU-minutes."]}}